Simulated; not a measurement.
{"formula": "RbIn2TiBr6", "space_group": "P-1", "property": "relaxed structure and formation energy", "method": {"name": "r²SCAN+U+rVV10 (U = 1.4 eV on Ti)", "program": "dft", "known_error": "On oxides and halides with a U in our tests, it missed measured formation enthalpies by 0.03 eV per atom and volumes by 2% on average. Its competing phases and elements may have used any of our builds. Put on one zero, their energies agreed within 0.13 meV per atom in nine of ten, but about one magnetic run in fifty ended in another state."}, "notes": ["A learned potential took the relaxation's first steps, and DFT finished it. No distortion of lower symmetry was looked for, except any that an order of spins or orbitals brings, so the crystal may be unstable against one.", "The hull is built from a list of measured and predicted phases of these elements, in the same method. Most of those were relaxed by a learned potential and then loosely by DFT, which in a few left the potential's cell as it was.", "The energies of the metals with a U, and of O₂, F₂ and Cl₂, each have a shift that is fitted to measured formation enthalpies.", "A label such as Br1 counts that element's sites, in the structure's order.", "The formation energy is relative to bcc Rb, fcc In, Ti's fitted energy and solid Br₂.", "Our list of phases has no other structure of this formula, so none was compared.", "In our tests on five chlorides and bromides, the gap in r²SCAN with a U was up to 1.5 eV too narrow.", "r²SCAN+U+rVV10 can choose the wrong magnetic order, or give one to a crystal that really has none.", "A U can give moments to a compound with one d electron that really has none, as it does the metal SrVO₃, and VO₂, whose ions really pair.", "With a U, an order of the d orbitals can distort a crystal far more than it really does."], "caution": "Some of these results are doubtful; see the notes after them.", "structure": {"cell": {"a": 7.366, "b": 7.392, "c": 7.421, "alpha": 70.27, "beta": 69.88, "gamma": 70.72}, "sites": [["Rb", "1a", 0, 0, 0], ["In", "2i", 0.2642, 0.2836, 0.2567], ["Ti", "1h", 0.5, 0.5, 0.5], ["Br", "2i", 0.178, 0.6695, 0.3745], ["Br", "2i", 0.3237, 0.6233, 0.8236], ["Br", "2i", 0.3789, 0.1818, 0.6675]], "relaxed_in": "r²SCAN+U+rVV10 (U = 1.4 eV on Ti)", "before_relaxation": {"source": "a calculated one from the Alexandria database", "space_group": "R3", "cell": {"a": 7.982, "c": 20.601}, "sites": [["Rb", "3a", 0, 0, 0], ["In", "3a", 0, 0, 0.1984], ["In", "3a", 0, 0, 0.7095], ["Ti", "3a", 0, 0, 0.5094], ["Br", "9b", 0.0075, 0.7422, 0.5874], ["Br", "9b", 0.078, 0.3814, 0.1066]]}}, "values": {"formation_energy_eV_per_atom": -1.242, "energy_above_hull_meV_per_atom": 47, "band_gap_eV": 1.36, "gap_is_direct": false, "least_direct_gap_eV": 1.61, "density_g_per_cm3": 4.04, "volume_Å3_per_atom": 34.65, "magnetic_order": "ferromagnetic", "kind_of_order_is_decided_in_this_method": false, "net_moment_μB_per_formula_unit": 1.0, "dimensions_of_bonding": 3, "is_polar": false, "nearest_neighbours_Å": {"Ti–Br": 2.55, "In–Br": 3.07, "Rb–Br": 3.33}, "neighbours": {"Rb": "6 Br (2 at 3.33, 2 at 3.34 and 2 at 3.35 Å)", "In": "6 Br at 3.07 to 3.58 Å", "Ti": "6 Br (2 at 2.55 and 4 at 2.61 Å) [TiBr₆ octahedron]", "Br1": "1 Ti at 2.61 Å, 2 In at 3.07 and 3.46 Å and 1 Rb at 3.35 Å", "Br2": "1 Ti at 2.61 Å, 2 In at 3.15 and 3.34 Å and 1 Rb at 3.33 Å", "Br3": "1 Ti at 2.55 Å, 2 In at 3.22 and 3.58 Å and 1 Rb at 3.34 Å"}, "shortest_distances_of_other_pairs_Å": {"In–Ti": 3.84}, "lowest_mixture_of_other_formulas": [{"formula": "Rb3Ti2Br9", "space_group": "Cmc2_1", "share_of_atoms": 0.467, "formation_energy_eV_per_atom": -1.718, "structure_is_by_analogy": true}, {"formula": "InBr", "space_group": "Cmcm", "share_of_atoms": 0.4, "formation_energy_eV_per_atom": -0.741, "structure_is_from": "the Materials Project"}, {"formula": "TiBr3", "space_group": "P-1", "share_of_atoms": 0.133, "formation_energy_eV_per_atom": -1.432, "structure_is_from": "the Materials Project"}], "energy_above_that_mixture_meV_per_atom": 47}, "notes_on_the_results": {"notes": ["Another state ties with parallel spins, which are shown by convention.", "The crystal's relaxation moved far from the starting structure.", "The crystal's relaxation began in space group R3 with 10 atoms in the primitive cell, and didn't keep that symmetry.", "Through its 6 Br, In shares a face with 1 Ti, edges with 3 In, and corners with 3 Ti. Through its 6 Br, Ti shares faces with 2 In, and corners with 6 In. That count leaves out Rb.", "The magnetic order is undecided, since the lowest states are too close to rank with confidence. The spins lie 7.4 Å or more apart and hardly couple, so they would be paramagnetic at all but the lowest temperatures.", "The gap depends on the order: in r²SCAN+U+rVV10 and on the same k-points, another state, with opposed spins and no net moment, has a gap that is 0.30 eV wider.", "Occupations of the d shells' natural orbitals, out of 1 for each spin, with U = 1.4 eV on Ti: Ti, majority 0.99, 0.30, 0.23, 0.11 × 2 and minority 0.25, 0.22, 0.09 × 2, 0.06.", "The electrons with a U may settle in several states, and this is the lowest that a search found in this cell. The orbitals with a U have less symmetry than the starting structure, and the atoms were free to follow.", "The band gap is indirect, from the zone-boundary point k = (0.5, 0.5, 0.5) to Γ. Both edges of the gap belong to the majority spin. The least direct gap within one spin lies at the zone-boundary point k = (0.5, 0.5, 0.5). Here k is in the reciprocal axes of the conventional cell."]}, "run_times": {"relaxation_and_ground_state": ["The learned potential PET-MAD, first guess at the structure, which DFT may not use (10 atoms): 15 s on 4 vCPUs (AMD EPYC).", "r²SCAN+U+rVV10 single point (10 atoms, 3×3×3 k-mesh, spin-polarised): 81 s on 4 vCPUs (Intel Xeon).", "r²SCAN+U+rVV10 search for the lowest filling of the orbitals, 3 runs (10 atoms, spin-polarised, light settings): from 5.1 min to 9.9 min (both of those: 8 k-points) on 4 vCPUs (Intel Xeon), summing to 23 min.", "r²SCAN+U+rVV10 single point, 8 runs (10 atoms, 3×3×3 k-mesh): from 20 s (light settings) to 78 s (spin-polarised) on 4 vCPUs (Intel Xeon), summing to 7.4 min.", "r²SCAN+U+rVV10 single point, 20 runs (spin-polarised, light settings): from 11 s to 52 s (both of those: 10 atoms, 36 k-points) on 16 vCPUs, summing to 9.6 min.", "r²SCAN+U+rVV10 relaxation, 6 runs (spin-polarised): from 30 s (10 atoms, 3×3×3 k-mesh, 2 steps) to 2.6 min (10 atoms, 3×3×3 k-mesh, 16 steps) on 16 vCPUs, summing to 9.2 min.", "r²SCAN+U+rVV10 single point with band energies, 2 runs (10 atoms, 144 k-points, spin-polarised): 33 s (bands at 14 k-points) and 65 s (bands at 124 k-points) on 16 vCPUs (Intel Xeon).", "Together these used 7.6 vCPU-hours."]}}